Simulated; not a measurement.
{"material": "amorphous Si₂₀Se₆₁.₆Te₁₈.₄", "family": "chalcogenide glasses", "design": {"Ge": 0, "As": 0, "Sb": 0, "Si": 20, "Ga": 0, "chalcogens": {"Se": 77, "Te": 23}}, "nominal_atomic_percent": {"Si": 20, "Se": 61.6, "Te": 18.4}, "method": "A learned potential (a NEP fitted to r²SCAN-D3) cooled 16 melts of about 400 atoms from 1400 K at 0.5 K/ps in LAMMPS. The melts were cooled under 0.1 GPa, which was then released. The densities and neighbours are the potential's, at 300 K, over the 16 that stayed amorphous. The mean coordination counts an atom's neighbours, which lie within 1.18 times the sum of the covalent radii. The neighbours are counted in the same way. The rest are means over small cells, which the potential quenched faster. r²SCAN-D3 in the DFT code relaxed the atoms without spin, in a cell whose volume the potential had set, and HSE06 was run on the result. A gap lies between a cell's highest filled and lowest empty levels at Γ. The gap without tail states leaves about four orbitals per hundred atoms out of each band. The formation energy is from the elements' crystals, with no correction. The quench is many orders of magnitude faster than any real melt's, and the glass has no hydrogen or pores, so a deposited film may be denser or lighter. This composition may crystallise or unmix when it is really melted. In tests r²SCAN-D3 lowered the potential's resting cells by 20 to 75 meV/atom, so the potential's structures are approximate.", "check_against_measurements": {"summary": "This method's density was compared with 44 bulk chalcogenide glasses. It was 5% low on average and 12% low at worst, and a change between any two was off by 4.4% (root mean square). Between like glasses of one series it did no better than keeping the volume of an atom constant. The error follows the composition, for a reason that is unchecked. Ge–As–Se glasses with at most 25% Ge and at least 60% Se were 6 to 10% too light and GeS₂ 12%, while selenides with 33 to 40% Ge were within 2%, glasses with Ga within about 3%, and tellurides 0 to 5% too light. The number density is the same quantity over the known mean mass, so it has the same errors. No deposited film was compared, and nor was any gap, formation energy or coordination number.", "properties": {"density": {"bar": "met", "least_change_taken_as_resolved": "13%"}, "number density": {"bar": "met", "least_change_taken_as_resolved": "13%"}}}, "density_g_per_cm3": {"mean": 3.859, "standard_error": 0.009}, "atoms_per_nm3": {"mean": 29.895, "standard_error": 0.069}, "mean_coordination": {"mean": 2.423, "standard_error": 0.002}, "formation_energy_ev_per_atom": {"mean": -0.201, "standard_error": 0.002}, "r2scan_gap_ev": {"mean": 0.744, "standard_error": 0.167}, "r2scan_gap_without_tail_states_ev": {"mean": 1.619, "standard_error": 0.028}, "hse06_gap_ev": {"mean": 1.135, "standard_error": 0.237}, "hse06_gap_without_tail_states_ev": {"mean": 2.152, "standard_error": 0.026}, "each_glass_density_g_per_cm3": [3.901, 3.874, 3.878, 3.85, 3.866, 3.757, 3.832, 3.839, 3.908, 3.865, 3.858, 3.844, 3.859, 3.868, 3.843, 3.91], "neighbours": {"Si": {"Se": {"number": 3.959, "distance_angstrom": 2.292}, "Te": {"number": 0.041, "distance_angstrom": 2.529}}, "Se": {"Si": {"number": 1.285, "distance_angstrom": 2.292}, "Se": {"number": 0.335, "distance_angstrom": 2.377}, "Te": {"number": 0.383, "distance_angstrom": 2.588}}, "Te": {"Si": {"number": 0.044, "distance_angstrom": 2.529}, "Se": {"number": 1.284, "distance_angstrom": 2.588}, "Te": {"number": 0.784, "distance_angstrom": 2.809}}}, "small_cells": {"asked": 6, "relaxed": 6, "with_hse06": 6, "whose_relaxation_ended_early": 0, "with_crystalline_order": 0}, "run_times": ["a learned potential's quench at 0.5 K/ps in LAMMPS, 4 melts to a run, 4 runs (399 to 401 atoms): 4,323 to 6,240 s each on 4 vCPUs (AMD EPYC).", "a learned potential's quench of 6 small cells in LAMMPS (81 atoms): 322 s on 4 vCPUs (AMD EPYC).", "r²SCAN-D3 relaxation, 6 runs (79 to 81 atoms): 148 to 479 s each on 16 vCPUs (Intel Xeon).", "r²SCAN-D3 single point, 6 runs (79 to 81 atoms): 9 to 21 s each on 16 vCPUs (Intel Xeon).", "HSE06 single point, 6 runs (79 to 81 atoms): 41 to 73 s each on 16 vCPUs (Intel Xeon)."]}